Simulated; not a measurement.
{"formula": "La4BiAs2Te", "space_group": "P2/m", "property": "relaxed structure and formation energy", "method": {"name": "r²SCAN+rVV10", "program": "dft"}, "notes": ["A learned potential took the relaxation's first steps, and DFT finished it. No distortion of lower symmetry was looked for, except any that an order of spins or orbitals brings, so the crystal may be unstable against one.", "The values with spin–orbit coupling rest on a further run, with no atom moved. All the others leave it out.", "The hull is built from a list of measured and predicted phases of these elements, in the same method. Most of those were relaxed by a learned potential and then loosely by DFT, which in a few left the potential's cell as it was.", "Without spin–orbit coupling, which lowers free atoms of Tl, Pb, Bi and Po, the cohesive energy is too high.", "The states at the Fermi level are averaged over about 0.1 eV.", "A label such as La1 counts that element's sites, in the structure's order.", "The formation energy is relative to double hcp La, rhombohedral Bi, grey As and trigonal Te.", "Our list of phases has no other structure of this formula, so none was compared."], "structure": {"cell": {"a": 7.737, "b": 4.47, "c": 7.851, "beta": 109.12}, "sites": [["La", "2m", 0.2407, 0, 0.7272], ["La", "2n", 0.2559, 0.5, 0.271], ["Bi", "1a", 0, 0, 0], ["As", "1f", 0, 0.5, 0.5], ["As", "1g", 0.5, 0, 0.5], ["Te", "1e", 0.5, 0.5, 0]], "relaxed_in": "r²SCAN+rVV10", "before_relaxation": {"source": "a calculated one from the Alexandria database", "space_group": "P2/m", "cell": {"a": 7.758, "b": 4.484, "c": 7.875, "beta": 109.14}, "sites": [["La", "2m", 0.2413, 0, 0.7269], ["La", "2n", 0.2566, 0.5, 0.2712], ["Bi", "1a", 0, 0, 0], ["As", "1f", 0, 0.5, 0.5], ["As", "1g", 0.5, 0, 0.5], ["Te", "1e", 0.5, 0.5, 0]]}}, "values": {"formation_energy_eV_per_atom": -1.739, "energy_above_hull_meV_per_atom": 9, "cohesive_energy_eV_per_atom": 5.25, "band_gap_eV": 0.0, "states_at_fermi_level_per_eV_per_atom": 0.3, "unenhanced_sommerfeld_coefficient_mJ_per_K2_per_mol_of_atoms": 0.71, "density_g_per_cm3": 6.74, "volume_Å3_per_atom": 32.07, "magnetic_order": "none", "formation_energy_with_spin_orbit_eV_per_atom": -1.737, "band_gap_with_spin_orbit_eV": 0.0, "states_at_fermi_level_with_spin_orbit_per_eV_per_atom": 0.31, "dimensions_of_bonding": 3, "is_polar": false, "nearest_neighbours_Å": {"La–As": 3.08, "La–Bi": 3.27, "La–Te": 3.27}, "neighbours": {"La1": "3 As (2 at 3.08 and 1 at 3.09 Å), 1 Bi at 3.27 Å and 2 Te at 3.28 Å", "La2": "3 As (1 at 3.08 and 2 at 3.09 Å), 2 Bi at 3.27 Å and 1 Te at 3.27 Å [LaAs₃Te, with angles of 90, 93 and 176°]", "Bi": "6 La at 3.27 Å [octahedron, angles 86 to 94°]", "As1": "6 La at 3.08 Å", "As2": "6 La at 3.09 Å", "Te": "6 La (2 at 3.27 and 4 at 3.28 Å)"}, "lowest_mixture_of_other_formulas": [{"formula": "La3As2Te", "space_group": "P-3m1", "share_of_atoms": 0.75, "formation_energy_eV_per_atom": -1.896, "structure_is_from": "OQMD"}, {"formula": "LaBi", "space_group": "Fm-3m", "share_of_atoms": 0.25, "formation_energy_eV_per_atom": -1.305, "structure_is_from": "the Materials Project"}], "energy_above_that_mixture_meV_per_atom": 9}, "notes_on_the_results": {"notes": ["Through its 3 As and 2 Te, La1 shares edges with 8 La, and corners with 9 La (La–As/Te–La 93 to 180°). Through its 3 As and 1 Te, La2 shares edges with 5 La, and corners with 10 La (La–As/Te–La 93 to 180°). That count leaves out Bi.", "No lower state came from starting with parallel spins."], "on_the_method": {"known_error": "On compounds with a large volume per atom in our tests, it missed measured formation enthalpies by 0.06 eV per atom and volumes by 1.7% on average. Its competing phases and elements may have used any of our builds. Put on one zero, their energies agreed within 0.13 meV per atom in nine of ten, but about one magnetic run in fifty ended in another state."}}, "run_times": {"relaxation_and_ground_state": ["The learned potential PET-MAD, first guess at the structure, which DFT may not use (8 atoms): 16 s on 4 vCPUs (AMD EPYC).", "r²SCAN+rVV10 single point, 2 runs (8 atoms): 13 s (120 k-points, light settings) and 19 s (32 k-points, spin-polarised) on 4 vCPUs (AMD EPYC).", "r²SCAN+rVV10 single point, 3 runs (8 atoms): from 8 s (120 k-points, spin-polarised, light settings) to 14 s (336 k-points) on 16 vCPUs (AMD EPYC), summing to 30 s.", "r²SCAN+rVV10 relaxation (8 atoms, 144 k-points, 4 steps): 10 s on 16 vCPUs (AMD EPYC).", "r²SCAN+rVV10 single point with band energies (8 atoms, 168 k-points, bands at 265 k-points): 12 s on 16 vCPUs (AMD EPYC).", "r²SCAN+rVV10 single point with density of states (8 atoms, 80 k-points, 640-point k-mesh for the density of states): 14 s on 16 vCPUs (AMD EPYC).", "r²SCAN+rVV10+SOC single point with density of states (8 atoms, 80 k-points, 640-point k-mesh for the density of states): 45 s on 16 vCPUs (AMD EPYC).", "Together these used 33 vCPU-minutes."]}}